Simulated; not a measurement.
{"formula": "Zr2Mo4C3As3", "space_group": "C2/c", "property": "electric field gradients and quadrupole couplings", "method": {"name": "r²SCAN", "program": "dft", "known_error": "In our tests on 74 crystals, 83 quadrupole couplings of various elements lay typically 10% from the measured ones, and within 25% four times in five, though small ones can be far off."}, "notes": ["The gradients are for atoms at rest. Vzz is the tensor's principal value of largest size. A coupling is the size of eQVzz/h, for the isotope's tabulated quadrupole moment Q (Stone, IAEA, INDC(NDS)-0833, 2021). A site's number counts its element's sites in the structure's order."], "caution": "Some of these results are doubtful; see the notes after them.", "values": {"sites": {"Zr": {"Vzz_1e21_V_per_m2": -3.83, "asymmetry": 0.14, "isotope": "91Zr", "quadrupole_coupling_size_MHz": 16.3, "highest_NQR_line_MHz": 4.87}, "Mo1": {"Vzz_1e21_V_per_m2": -2.74, "asymmetry": 0.56, "isotope": "95Mo", "quadrupole_coupling_size_MHz": 1.46, "highest_NQR_line_MHz": 0.415}, "Mo2": {"Vzz_1e21_V_per_m2": -2.88, "asymmetry": 0.14, "isotope": "95Mo", "quadrupole_coupling_size_MHz": 1.53, "highest_NQR_line_MHz": 0.458}, "C1": {"Vzz_1e21_V_per_m2": -0.51, "asymmetry": 0.9}, "C2": {"Vzz_1e21_V_per_m2": 0.62, "asymmetry": 0.52}, "As1": {"Vzz_1e21_V_per_m2": 10.6, "asymmetry": 0.12, "Vzz_axis": "along a", "isotope": "75As", "quadrupole_coupling_size_MHz": 79.5, "highest_NQR_line_MHz": 39.8}, "As2": {"Vzz_1e21_V_per_m2": 10.5, "asymmetry": 0.18, "Vzz_axis": "at 52° to its shortest bond (to Mo)", "isotope": "75As", "quadrupole_coupling_size_MHz": 79.3, "highest_NQR_line_MHz": 39.8}}}, "structure": {"cell": {"a": 9.918, "b": 5.756, "c": 12.422, "beta": 105.26}, "sites": [["Zr", "8f", 0.0487, 0.0828, 0.8944], ["Mo", "8f", 0.1126, 0.4198, 0.0855], ["Mo", "8f", 0.2198, 0.4169, 0.4151], ["C", "4c", 0.25, 0.25, 0], ["C", "8f", 0.0829, 0.2498, 0.5002], ["As", "4e", 0, 0.555, 0.25], ["As", "8f", 0.1811, 0.0996, 0.2486]], "relaxed_in": "r²SCAN", "starting_structure": "a calculated one from the Open Quantum Materials Database"}, "ground_state": {"method": "r²SCAN", "program": "dft", "energy_above_hull_meV_per_atom": 80, "magnetic_order": "none"}, "notes_on_the_results": {"notes": ["By Löwdin's projections, As1's p orbital along the axis of Vzz holds 1.13 electrons, and the two across it 1.27 each on average; As2's p orbital along the axis of Vzz holds 1.14 electrons, and the two across it 1.27 each on average. These counts move charge from anions to cations, so they compare only between sites with like neighbours, and to about 0.03 electron. In our tests an imbalance of under 0.2 electron followed the gradient poorly.", "At Zr, Mo1, Mo2, C1 and C2, a coarser mesh of k-points may change the gradient by up to a quarter, or by 0.04 × 10²¹ V/m² where it is small.", "Where the asymmetry is near 1, Vzz's sign and axis say little."]}, "run_times": {"this_property": ["r²SCAN single point with electric field gradients, 2 runs (24 atoms): 40 s (288 k-points) and 47 s (605 k-points) on 16 vCPUs (Intel Xeon).", "r²SCAN single point (24 atoms, 288 k-points): 89 s on 16 vCPUs (Intel Xeon).", "Together these used 47 vCPU-minutes."]}}